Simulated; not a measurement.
{"formula": "C7H8ClNO6", "space_group": "P-1", "property": "electric field gradients and quadrupole couplings", "method": {"name": "r²SCAN+rVV10", "program": "dft", "known_error": "In our tests on 74 crystals, 83 quadrupole couplings of various elements lay typically 10% from the measured ones, and within 25% four times in five, though small ones can be far off."}, "notes": ["The gradients are for atoms at rest. Vzz is the tensor's principal value of largest size. A coupling is the size of eQVzz/h, for the isotope's tabulated quadrupole moment Q (Stone, IAEA, INDC(NDS)-0833, 2021). A site's number counts its element's sites in the structure's order.", "Our tests had no ²H, and no ¹⁴N in a molecule. Where water or a CH₃, NH₃ or NH₄ group turns, a measured coupling is an average, and can be far smaller.", "The remaining notes are on the crystal's structure and ground state.", "In a crystal of molecules, the gap in r²SCAN+rVV10 was typically 35 to 45% narrower than by G₀W₀ in our tests."], "caution": "Some of these results are doubtful; see the notes after them.", "structure": {"cell": {"a": 4.982, "b": 9.153, "c": 9.921, "alpha": 103.17, "beta": 96.81, "gamma": 97.81}, "sites": [["C", "2i", 0.0128, 0.1264, 0.2839], ["C", "2i", 0.1278, 0.1939, 0.4233], ["C", "2i", 0.141, 0.1625, 0.1757], ["C", "2i", 0.2457, 0.9852, 0.7539], ["C", "2i", 0.3721, 0.296, 0.4537], ["C", "2i", 0.3842, 0.2646, 0.2088], ["C", "2i", 0.5032, 0.3321, 0.3463], ["H", "2i", 0.027, 0.166, 0.507], ["H", "2i", 0.053, 0.1107, 0.0674], ["H", "2i", 0.2899, 0.6375, 0.8726], ["H", "2i", 0.3048, 0.5891, 0.6307], ["H", "2i", 0.4037, 0.3643, 0.0436], ["H", "2i", 0.463, 0.3469, 0.5618], ["H", "2i", 0.5222, 0.0881, 0.6765], ["H", "2i", 0.4811, 0.7976, 0.9828], ["O", "2i", 0.0146, 0.336, 0.9442], ["O", "2i", 0.023, 0.4647, 0.7613], ["O", "2i", 0.1632, 0.7963, 0.29], ["O", "2i", 0.3467, 0.0167, 0.6448], ["O", "2i", 0.3552, 0.04, 0.8756], ["O", "2i", 0.398, 0.6138, 0.1661], ["N", "2i", 0.5161, 0.3003, 0.0935], ["Cl", "2i", 0.1301, 0.6512, 0.187]], "relaxed_in": "r²SCAN+rVV10", "starting_structure": "a measured one from the Crystallography Open Database"}, "values": {"sites": {"C1": {"Vzz_1e21_V_per_m2": 2.18, "asymmetry": 0.66}, "C2": {"Vzz_1e21_V_per_m2": 3.72, "asymmetry": 0.21}, "C3": {"Vzz_1e21_V_per_m2": 3.05, "asymmetry": 0.14}, "C4": {"Vzz_1e21_V_per_m2": 3.65, "asymmetry": 0.83}, "C5": {"Vzz_1e21_V_per_m2": 3.12, "asymmetry": 0.11}, "C6": {"Vzz_1e21_V_per_m2": -3.15, "asymmetry": 0.67}, "C7": {"Vzz_1e21_V_per_m2": 3.11, "asymmetry": 0.22}, "H1": {"Vzz_1e21_V_per_m2": 2.81, "asymmetry": 0.05, "isotope": "2H", "quadrupole_coupling_size_MHz": 0.194, "highest_NQR_line_MHz": 0.148}, "H2": {"Vzz_1e21_V_per_m2": 2.85, "asymmetry": 0.05, "isotope": "2H", "quadrupole_coupling_size_MHz": 0.197, "highest_NQR_line_MHz": 0.15}, "H3": {"Vzz_1e21_V_per_m2": 2.89, "asymmetry": 0.05, "isotope": "2H", "quadrupole_coupling_size_MHz": 0.2, "highest_NQR_line_MHz": 0.152}, "H4": {"Vzz_1e21_V_per_m2": 2.81, "asymmetry": 0.07, "isotope": "2H", "quadrupole_coupling_size_MHz": 0.194, "highest_NQR_line_MHz": 0.149}, "H5": {"Vzz_1e21_V_per_m2": 3.0, "asymmetry": 0.05, "isotope": "2H", "quadrupole_coupling_size_MHz": 0.207, "highest_NQR_line_MHz": 0.158}, "H6": {"Vzz_1e21_V_per_m2": 2.86, "asymmetry": 0.05, "isotope": "2H", "quadrupole_coupling_size_MHz": 0.197, "highest_NQR_line_MHz": 0.15}, "H7": {"Vzz_1e21_V_per_m2": 3.15, "asymmetry": 0.1, "isotope": "2H", "quadrupole_coupling_size_MHz": 0.218, "highest_NQR_line_MHz": 0.169}, "H8": {"Vzz_1e21_V_per_m2": 2.65, "asymmetry": 0.05, "isotope": "2H", "quadrupole_coupling_size_MHz": 0.183, "highest_NQR_line_MHz": 0.139}, "O1": {"Vzz_1e21_V_per_m2": 19.7, "asymmetry": 0.05, "isotope": "17O", "quadrupole_coupling_size_MHz": 12.2, "highest_NQR_line_MHz": 3.65}, "O2": {"Vzz_1e21_V_per_m2": 19.6, "asymmetry": 0.04, "isotope": "17O", "quadrupole_coupling_size_MHz": 12.2, "highest_NQR_line_MHz": 3.65}, "O3": {"Vzz_1e21_V_per_m2": 19.8, "asymmetry": 0.07, "isotope": "17O", "quadrupole_coupling_size_MHz": 12.3, "highest_NQR_line_MHz": 3.67}, "O4": {"Vzz_1e21_V_per_m2": 13.1, "asymmetry": 0.27, "isotope": "17O", "quadrupole_coupling_size_MHz": 8.12, "highest_NQR_line_MHz": 2.4}, "O5": {"Vzz_1e21_V_per_m2": -14.2, "asymmetry": 0.25, "isotope": "17O", "quadrupole_coupling_size_MHz": 8.81, "highest_NQR_line_MHz": 2.61}, "O6": {"Vzz_1e21_V_per_m2": 19.6, "asymmetry": 0.02, "isotope": "17O", "quadrupole_coupling_size_MHz": 12.1, "highest_NQR_line_MHz": 3.64}, "N": {"Vzz_1e21_V_per_m2": 2.26, "asymmetry": 0.23, "isotope": "14N", "quadrupole_coupling_size_MHz": 1.12, "highest_NQR_line_MHz": 0.901}, "Cl": {"Vzz_1e21_V_per_m2": 0.34, "asymmetry": 0.87, "Vzz_axis": "at 34° to its shortest bond (to O)", "isotope": "35Cl", "quadrupole_coupling_size_MHz": 0.665, "highest_NQR_line_MHz": 0.372}}}, "ground_state": {"method": "r²SCAN+rVV10", "program": "dft", "energy_above_hull_meV_per_atom": 500, "magnetic_order": "none"}, "notes_on_the_results": {"notes": ["By Löwdin's projections, Cl's p orbital along the axis of Vzz holds 1.00 electrons, and the two across it 1.01 each on average. These counts move charge from anions to cations, so they compare only between sites with like neighbours, and to about 0.03 electron. In our tests an imbalance of under 0.2 electron followed the gradient poorly.", "Where the asymmetry is near 1, Vzz's sign and axis say little.", "The remaining notes are on the crystal's structure and ground state.", "Its volume ends 6% smaller than in the measured structure from which it began. The calculation leaves out thermal and zero-point expansion."]}, "run_times": {"this_property": ["r²SCAN+rVV10 single point with electric field gradients (46 atoms, 96 k-points): 28 s on 16 vCPUs (Intel Xeon).", "r²SCAN+rVV10 single point (46 atoms, 96 k-points): 25 s on 16 vCPUs (AMD EPYC).", "Together these used 14 vCPU-minutes."]}}